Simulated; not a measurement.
{"formula": "ZrO2", "space_group": "P4_2/nmc", "property": "a dopant's or impurity's charge states, levels and formation energy", "of": {"defect": "Si on Zr's site"}, "series": ["Guests on Zr's site in ZrO2 (P4_2/nmc)", "Si on Zr's site in different crystals"], "results": {"r²SCAN": {"method": {"name": "r²SCAN supercell at one k-point, searched from several starting structures in PBEsol, corrected for its size, and set against HSE06's band edges", "program": "VASP 6.6.1 for the supercells and the alignment of the band edges, and our DFT code for the host's permittivities, gap in HSE06 and competing phases, with our own scripts for the search, the relaxations and the size correction", "known_error": "As it's run here, against 16 measured levels of s and p elements on a site (12 in Si or Ge), this method was 0.09 eV off on average, or 7% of the gap (34% at worst), where guessing mid-gap is 31% off. That passed our mark. It gave no value for 2 more. The tests of the method as it's run here weren't blind: the calculation, and our rules for which values count, were refined after results on those cases had been seen, though nothing was fitted to them. Formation energies were checked only for 8 interstitial 3d metals in Si, and were 0.43 eV (16%) from measured ones on average, and mostly too low.", "formation_energies": "They are VASP's, all lowered by 0.07 eV, which is our DFT code's difference from it on single points at a charge of 0, each with its own elements. That is because VASP's PAW files here are lighter. At a charge of +4 the shifted energy still lies about 0.13 eV above our DFT code's."}, "values": {"host_band_gap_in_HSE06_eV": 5.71, "stable_charges": null, "transition_levels": [{"charges": "+4/+3", "above_valence_band_eV": null, "below_conduction_band_eV": null}, {"charges": "+3/+2", "above_valence_band_eV": null, "below_conduction_band_eV": null}, {"charges": "+2/0", "above_valence_band_eV": null, "below_conduction_band_eV": null}, {"charges": "0/-2", "above_valence_band_eV": 5.54, "below_conduction_band_eV": 0.17}], "formation_energy_with_fermi_level_at_valence_band_top_eV": {"+4": null, "+3": null, "+2": null, "0": 1.39, "-1": 7.5, "-2": 12.47}, "formation_energy_with_fermi_level_in_mid_gap_eV": 1.39, "growth_for_these_energies": {"favours_the_defect": "most", "chemical_potentials_from_elements_at_0_K_eV": {"Si": -7.19, "Zr": -8.96}, "in_equilibrium_with": ["solid ZrSiO₄ from the Materials Project"]}, "unpaired_electrons": {"+4": 0, "+3": 1, "+2": 0, "0": 0, "-2": 0}}, "bader_charges": {"method": "Bader's partition of r²SCAN's density in our DFT code, on VASP's structures and spins, in units of e. They are usually much smaller than formal charges.", "by_the_cell's_charge": {"+4": {"guest": 3.32, "atom_that_it_replaces": 2.7, "nearest_neighbours": [{"element": "O", "count": 5, "mean_charge": -1.25, "in_the_perfect_crystal": -1.35}]}, "+3": {"guest": 3.33, "atom_that_it_replaces": 2.7, "nearest_neighbours": [{"element": "O", "count": 5, "mean_charge": -1.29, "in_the_perfect_crystal": -1.35}]}, "0": {"guest": 3.3, "atom_that_it_replaces": 2.7, "nearest_neighbours": [{"element": "O", "count": 4, "mean_charge": -1.55, "in_the_perfect_crystal": -1.35}]}, "−2": {"guest": 3.29, "atom_that_it_replaces": 2.7, "nearest_neighbours": [{"element": "O", "count": 4, "mean_charge": -1.56, "in_the_perfect_crystal": -1.35}]}}}, "second_code": {"method": "Our DFT code repeated the stable states in r²SCAN as single points on VASP's structures and spins, with its own PAW files and its own energies of the elements. It then searched each for a lower electronic state, with the spin free and the atoms held. The structures, the band edges, any change in a larger supercell and any hydrogen-like estimate are taken from the first calculation, so those aren't checked.", "levels_above_valence_band": {"(0/−2)": {"VASP_eV": 5.54, "dft_eV": 5.51, "difference_as_percent_of_the_gap": -0.6}}, "formation_energy_from_the_elements_in_mid_gap": {"VASP_eV": 3.23, "dft_eV": 3.17, "difference_as_percent": -2.1}, "search_by_charge": {"+4": "It found no state more than 0.05 eV lower.", "+3": "It found no state more than 0.05 eV lower.", "0": "It found no state more than 0.05 eV lower.", "−2": "It found no state more than 0.05 eV lower."}}}, "HSE06": {"method": {"name": "HSE06 supercell at one k-point, with the atoms relaxed from where r²SCAN left them after a search in PBEsol, and corrected for its size", "program": "Our DFT code, after the semilocal runs in VASP 6.6.1, with our own scripts for the search, the relaxations and the size correction", "known_error": "As it's run here, against 18 measured levels of s and p elements on a site (13 in Si or Ge), this method was 0.08 eV off on average, or 9% of the gap (36% at worst), and mostly too high, where guessing mid-gap is 32% off. That passed our mark. The tests of the method as it's run here weren't blind: the calculation, and our rules for which values count, were refined after results on those cases had been seen, though nothing was fitted to them."}, "values": {"host_band_gap_eV": 5.71, "stable_charges": null, "transition_levels": [{"charges": "+4/+3", "above_valence_band_eV": null, "below_conduction_band_eV": null}, {"charges": "+3/0", "above_valence_band_eV": null, "below_conduction_band_eV": null}, {"charges": "0/-2", "above_valence_band_eV": 5.52, "below_conduction_band_eV": 0.19}]}}, "DD-RSH-CAM": {"method": {"name": "DD-RSH-CAM supercell at one k-point, with the atoms relaxed from where r²SCAN left them after a search in PBEsol, and corrected for its size", "program": "Our DFT code, after the semilocal runs in VASP 6.6.1, with our own scripts for the search, the relaxations and the size correction", "known_error": "As it's run here, against 16 measured levels of s and p elements on a site (13 in Si or Ge), this method was 0.10 eV off on average, or 10% of the gap (42% at worst), and mostly too high, where guessing mid-gap is 31% off. That passed our mark. It gave no value for 2 more. The tests of the method as it's run here weren't blind: the calculation, and our rules for which values count, were refined after results on those cases had been seen, though nothing was fitted to them."}, "values": {"host_band_gap_eV": 6.64, "stable_charges": null, "transition_levels": [{"charges": "+4/+3", "above_valence_band_eV": null, "below_conduction_band_eV": null}, {"charges": "+3/0", "above_valence_band_eV": null, "below_conduction_band_eV": null}, {"charges": "0/-2", "above_valence_band_eV": 6.1, "below_conduction_band_eV": 0.54}]}}}, "formation_energy_from_the_elements_in_mid_gap": {"about": "The guest comes from its element at 0 K, and any atom that it replaces returns to its own, so no compound limits their chemical potentials. The Fermi level is in the middle of HSE06's gap, and each method has its own lowest charge there. The elements have r²SCAN's structures and magnetic orders in each method, but for weak moments and moves worth under 0.05 eV, and any change that r²SCAN found in a larger supercell is added in each. Unless it's noted otherwise, the r²SCAN and rev-vdW-DF2 values are VASP's, shifted by our DFT code's difference from it on single points in r²SCAN. The HSE06 value comes from the same code and supercells as its levels, with no dispersion forces. The rev-vdW-DF2 value comes from single points in VASP on r²SCAN's structures and spins, at each charge within 0.5 eV of the lowest in r²SCAN. HSE06's and rev-vdW-DF2's formation energies haven't been checked against measurements. HSE06's value rests on elemental Zr, and a hybrid is poorly suited to a metal with partly filled d bands.", "r²SCAN": {"program": "VASP, shifted towards our DFT code", "charge": 0, "energy_eV": 3.17}, "HSE06": {"program": "our DFT code", "charge": 0, "energy_eV": 3.16, "by_charge_with_fermi_level_at_valence_band_top_eV": {"0": 3.16, "−2": 14.2}}, "rev-vdW-DF2": {"program": "VASP, shifted towards our DFT code", "charge": 0, "energy_eV": 3.01}, "agreement": {"on_the_sign": "they agree", "spread_eV": 0.16, "spread_as_percent_of_the_mean_size": 5}}, "explaining_quantities": {"about": "These are for the first supercell, and the charges that came out stable, except those whose energy is only an estimate. Each functional relaxes from the last one's structure, and stops once it's predicted to gain under 8 meV more (16 in r²SCAN, after its first step), so distances may be a few hundredths of an Å off its own minimum, or still the last one's. One k-point can split bonds that should be equal, by as much as 6% for a soft centre in a narrow gap, and so a splitting of that size doesn't show a real distortion. A guest's move off its site may be false too. Orbitals are Kohn–Sham ones at the supercell's one k-point, which misses the band edges, and count from that functional's own valence-band top with no correction for the cell's charge, so they aren't transition levels. The nearest atoms needn't all be bonded.", "host_band_edges_on_r²SCAN's_structure_with_the_mean_potentials_aligned": {"r²SCAN": {"valence_band_top_eV": 0.0, "conduction_band_bottom_eV": 4.59}, "HSE06": {"valence_band_top_eV": -0.72, "conduction_band_bottom_eV": 4.99}}, "host_static_permittivity_in_r²SCAN_principal_values": [76.2, 76.2], "r²SCAN": {"moments_and_shares": "within VASP's atomic spheres", "nearest_atoms_of_the_replaced_atom_Å": {"O": [2.08, 2.08, 2.08, 2.08, 2.39, 2.39, 2.39, 2.39]}, "by_charge": {"+4": {"is_settled": false, "nearest_atoms_Å": {"O": [1.67, 1.67, 1.69, 1.72, 1.97, 2.69, 2.7, 2.95]}, "guest_off_its_site_Å": 0.84, "largest_move_of_a_host_atom_Å": 1.2, "the_cell's_moment_μB": 0, "highest_filled_orbital": {"eV": 0.06, "percent_on_the_guest": 0}, "lowest_empty_orbital": {"eV": 3.57, "percent_on_the_guest": 0}}, "+3": {"is_settled": false, "nearest_atoms_Å": {"O": [1.66, 1.67, 1.67, 1.74, 1.9, 2.61, 2.93, 3.02]}, "guest_off_its_site_Å": 0.76, "largest_move_of_a_host_atom_Å": 1.09, "the_cell's_moment_μB": 1, "moment_on_the_guest_μB": 0.0, "highest_filled_orbital": {"eV": 0.11, "percent_on_the_guest": 0}, "lowest_empty_orbital": {"eV": 1.58, "percent_on_the_guest": 0}}, "0": {"is_settled": false, "nearest_atoms_Å": {"O": [1.68, 1.68, 1.68, 1.68, 2.76, 2.76, 2.76, 2.76]}, "guest_off_its_site_Å": 0.0, "largest_move_of_a_host_atom_Å": 0.4, "the_cell's_moment_μB": 0, "highest_filled_orbital": {"eV": -0.09, "percent_on_the_guest": 0}, "lowest_empty_orbital": {"eV": 4.73, "percent_on_the_guest": 0}}, "-2": {"is_settled": false, "nearest_atoms_Å": {"O": [1.63, 1.65, 1.65, 1.7, 2.77, 2.87, 3.15], "Zr": [3.11]}, "guest_off_its_site_Å": 0.67, "largest_move_of_a_host_atom_Å": 0.58, "the_cell's_moment_μB": 0, "highest_filled_orbital": {"eV": 3.53, "percent_on_the_guest": 0}, "lowest_empty_orbital": {"eV": 4.64, "percent_on_the_guest": 0}}}}, "HSE06": {"moments_and_shares": "Hirshfeld's and Voronoi's, in our DFT code", "nearest_atoms_of_the_replaced_atom_Å": {"O": [2.07, 2.07, 2.07, 2.07, 2.4, 2.4, 2.4, 2.4]}, "by_charge": {"+4": {"is_settled": false, "nearest_atoms_Å": {"O": [1.66, 1.67, 1.68, 1.71, 1.99, 2.7, 2.71, 2.99]}, "guest_off_its_site_Å": 0.86, "largest_move_of_a_host_atom_Å": 1.23, "the_cell's_moment_μB": 0, "highest_filled_orbital": {"eV": 0.1, "percent_on_the_guest": 0}, "lowest_empty_orbital": {"eV": 5.62, "percent_on_the_guest": 0}}, "+3": {"is_settled": false, "nearest_atoms_Å": {"O": [1.66, 1.68, 1.68, 1.74, 1.93, 2.62, 2.96, 3.09]}, "guest_off_its_site_Å": 0.79, "largest_move_of_a_host_atom_Å": 1.1, "the_cell's_moment_μB": 1, "moment_on_the_guest_μB": 0.01, "highest_filled_orbital": {"eV": 0.04, "percent_on_the_guest": 0}, "lowest_empty_orbital": {"eV": 3.2, "percent_on_the_guest": 0}}, "0": {"is_settled": false, "nearest_atoms_Å": {"O": [1.68, 1.68, 1.68, 1.68, 2.77, 2.77, 2.77, 2.77]}, "guest_off_its_site_Å": 0.0, "largest_move_of_a_host_atom_Å": 0.39, "the_cell's_moment_μB": 0, "highest_filled_orbital": {"eV": -0.08, "percent_on_the_guest": 0}, "lowest_empty_orbital": {"eV": 5.91, "percent_on_the_guest": 0}}, "-2": {"is_settled": false, "nearest_atoms_Å": {"O": [1.63, 1.64, 1.64, 1.69, 2.88, 2.93, 3.17], "Zr": [3.08]}, "guest_off_its_site_Å": 0.71, "largest_move_of_a_host_atom_Å": 0.58, "the_cell's_moment_μB": 0, "highest_filled_orbital": {"eV": 4.05, "percent_on_the_guest": 0}, "lowest_empty_orbital": {"eV": 5.78, "percent_on_the_guest": 0}}}}, "DD-RSH-CAM": {"moments_and_shares": "Hirshfeld's and Voronoi's, in our DFT code", "nearest_atoms_of_the_replaced_atom_Å": {"O": [2.06, 2.06, 2.06, 2.06, 2.41, 2.41, 2.41, 2.41]}, "by_charge": {"+4": {"is_settled": false, "nearest_atoms_Å": {"O": [1.65, 1.66, 1.67, 1.71, 1.99, 2.71, 2.72, 3.01]}, "guest_off_its_site_Å": 0.87, "largest_move_of_a_host_atom_Å": 1.26, "the_cell's_moment_μB": 0, "highest_filled_orbital": {"eV": 0.08, "percent_on_the_guest": 0}, "lowest_empty_orbital": {"eV": 6.65, "percent_on_the_guest": 0}}, "+3": {"is_settled": false, "nearest_atoms_Å": {"O": [1.65, 1.67, 1.67, 1.73, 1.93, 2.64, 2.98, 3.11]}, "guest_off_its_site_Å": 0.81, "largest_move_of_a_host_atom_Å": 1.13, "the_cell's_moment_μB": 1, "moment_on_the_guest_μB": 0.01, "highest_filled_orbital": {"eV": 0.05, "percent_on_the_guest": 1}, "lowest_empty_orbital": {"eV": 4.66, "percent_on_the_guest": 1}}, "0": {"is_settled": false, "nearest_atoms_Å": {"O": [1.67, 1.67, 1.67, 1.67, 2.79, 2.79, 2.79, 2.79]}, "guest_off_its_site_Å": 0.0, "largest_move_of_a_host_atom_Å": 0.4, "the_cell's_moment_μB": 0, "highest_filled_orbital": {"eV": -0.11, "percent_on_the_guest": 0}, "lowest_empty_orbital": {"eV": 6.82, "percent_on_the_guest": 0}}, "-2": {"is_settled": false, "nearest_atoms_Å": {"O": [1.62, 1.63, 1.63, 1.67, 2.97, 2.98], "Zr": [3.05, 3.14]}, "guest_off_its_site_Å": 0.76, "the_cell's_moment_μB": 0, "highest_filled_orbital": {"eV": 4.43, "percent_on_the_guest": 0}, "lowest_empty_orbital": {"eV": 6.71, "percent_on_the_guest": 0}}}}}, "structure": {"host": {"relaxed_in": "r²SCAN", "relaxed_by": "our DFT code", "origin_choice": 2, "cell": {"a": 3.601, "c": 5.227}, "sites": [["Zr", "2a", 0.75, 0.25, 0.75], ["O", "4d", 0.25, 0.25, 0.0532]], "starting_structure": "a calculated one from the Materials Project"}, "defect_in_r²SCAN": {"supercell_vectors_Å": [[3.601, 7.202, -5.227], [3.601, 7.202, 5.227], [7.202, -3.601, -5.227]], "the_16_nearest_atoms_from_the_guest_by_charge_Å": {"+4, not settled": [["O", -0.02, -1.1, 1.26], ["O", -1.51, 0.56, -0.45], ["O", 1.51, 0.61, -0.45], ["O", 0.02, -1.19, -1.25], ["O", 0.02, 1.29, 1.48], ["O", -1.16, 0.91, 2.25], ["O", 1.25, 0.93, 2.21], ["O", 0.03, 2.76, -1.05], ["Zr", 0.1, -3.06, 0.51], ["Zr", 1.88, -1.2, -2.18], ["Zr", -1.87, -1.08, -2.26], ["O", -1.75, -2.86, -0.59], ["O", 1.91, -2.88, -0.62], ["Zr", 1.75, 2.43, -2.11], ["Zr", -3.6, 0.65, 0.36], ["Zr", -1.72, -1.23, 3.04]], "+3, not settled": [["O", -0.01, -1.1, 1.24], ["O", 1.49, 0.61, -0.44], ["O", -1.51, 0.48, -0.54], ["O", 0.06, -1.24, -1.22], ["O", -0.2, 1.38, 1.29], ["O", -1.17, 0.95, 2.12], ["O", 0.07, 2.7, -1.12], ["O", 2.03, 0.65, 2.13], ["Zr", 0.1, -3.1, 0.46], ["Zr", -1.82, -1.27, -2.27], ["Zr", 1.88, -1.32, -2.24], ["O", -1.72, -2.95, -0.64], ["Zr", 3.46, 0.67, 0.51], ["O", 1.92, -2.99, -0.66], ["Zr", -3.57, 0.58, 0.33], ["Zr", 1.79, 2.35, -2.15]], "0, not settled": [["O", 0.01, 1.44, 0.87], ["O", -0.01, -1.44, 0.87], ["O", -1.44, 0.01, -0.87], ["O", 1.45, -0.01, -0.86], ["O", 2.15, -0.01, 1.72], ["O", 0.01, 2.15, -1.72], ["O", -0.01, -2.15, -1.72], ["O", -2.15, 0.01, 1.72], ["Zr", 0.01, -3.52, -0.05], ["Zr", -3.52, -0.01, 0.05], ["Zr", 3.52, 0.01, 0.05], ["Zr", -0.01, 3.52, -0.05], ["Zr", 1.82, 1.78, 2.63], ["Zr", -1.78, 1.82, -2.63], ["Zr", -1.82, -1.78, 2.63], ["Zr", 1.78, -1.82, -2.63]], "-2, not settled": [["O", 0.75, 1.43, 0.25], ["O", -1.0, -0.03, -1.3], ["O", 0.5, -1.53, 0.36], ["O", -1.22, 0.09, 1.18], ["O", 2.28, 0.05, -1.57], ["O", 2.61, -0.08, 1.2], ["Zr", -3.08, 0.02, -0.41], ["O", 0.57, -2.19, -2.19], ["Zr", -1.3, -1.86, 2.26], ["O", 0.66, 2.18, -2.28], ["Zr", -1.52, 1.88, 2.36], ["O", 0.49, 1.58, 3.0], ["O", 0.57, -1.55, 3.03], ["O", -2.92, -1.75, 0.68], ["Zr", 0.59, 3.49, -0.54], ["Zr", 2.32, 1.68, 2.15]]}}}, "notes": {"on all the methods": ["Charges from +4 to −2 were calculated, in a supercell of 60 atoms whose images lie 9.6 Å apart. There, at one mean-value k-point, away from Γ, VASP relaxed 90 defect structures with PBEsol, and then, with r²SCAN, the best at each charge that the defect held. A relaxation stops, often at its first step in the second functional, once it is predicted to gain under 4 meV more in the first or 8 meV in the second (16 after its first step), and that gain is counted. One that runs out of steps may have up to 50 meV left. The size correction (after Kumagai and Oba) uses a static permittivity of 18 to 76 by axis. Of the structures in PBEsol, 52 began from random distortions, at charges of +4, +3, +2, 0 and −2, and eleven of these came to no usable end. Where PBEsol left other forms near the best there, the lowest few were relaxed in r²SCAN too. Last, eight in PBEsol began from the best structure of a nearby charge, which led to a lower state at a charge of −1 and −2. That stage, with its finds carried to nearby charges, lowered the first supercell's own state by 0.54 eV at −1 and 0.82 eV at −2.", "With r²SCAN, VASP also ran the states that are stable or nearly so in a larger supercell, of 144 atoms whose images lie 12.7 Å apart, but not every run there finished and came to rest. So they all keep the first cell's energies.", "An electron that might trap itself beside it wasn't sought.", "This Si has no valence electron left to give once the defect's charge is 0, so at +4 the further holes are on the host's atoms.", "Only the nearest neighbours are listed, so longer bonds may be left out.", "Every value leaves out spin–orbit coupling, which in r²SCAN hardly changes the host's gap.", "The host was relaxed with its symmetry kept. On a coarser k-mesh that both codes took, VASP's gap with the supercell's PAW files differs from our DFT code's in HSE06 by +0.002 eV (+0.0%), and in DD-RSH-CAM by +0.007 eV (+0.1%).", "DD-RSH-CAM's share of exact exchange comes from the electronic permittivity in r²SCAN, and wasn't made self-consistent. Fitted to the screening in the random-phase approximation on r²SCAN's bands, its inverse range is 1.49 Å⁻¹.", "The search can still miss a lower structure. In 91 settled defects of a random sample, twelve further random starting structures at each charge that they held lowered the least energy at some Fermi level by over 0.1 eV in 11, in r²SCAN's first supercell. The median of those falls was 0.4 eV (17% of the gap), and the largest 1.9 eV. Counting unstable charges too, 27 of 424 states fell by over 0.1 eV. This record's values include no such further random structures.", "To scale any error here, 0.1 eV is 1.8% of this crystal's gap in HSE06. The tests and other runs of ours that the methods' notes cite mostly used earlier builds of the programs."], "on r²SCAN": ["Aligned by the mean electrostatic potential, HSE06's valence-band top lies 0.72 eV below r²SCAN's, and its conduction-band bottom 0.40 eV above r²SCAN's, whose gap is 4.59 eV with the supercell's settings. Unless it is said below, a deep level stays put while those edges move, so its depth changes by that edge's shift.", "The level (0/−2) takes more than one electron at once (negative U), and there the charge −1 lies 0.57 eV higher.", "At a charge of 0, it has 4 O at 1.68 Å, where Zr had 8 O at 2.07 to 2.40 Å (of which 4 O are now 2.76 Å away). At a charge of −2, it has 4 O at 1.63 to 1.70 Å, where Zr had 8 O at 2.07 to 2.40 Å (of which 4 O are now 2.77 to 3.22 Å away), and lies 0.7 Å off the site. At a charge of +3, with one unpaired electron and 82% of the atoms' spin on two O, it has 5 O at 1.66 to 1.90 Å, where Zr had 8 O at 2.07 to 2.40 Å (of which 3 O are now 2.61 to 3.02 Å away), and lies 0.8 Å off the site, and one O atom has moved 1.1 Å towards the defect's site, and two O have formed a bond of 1.35 Å. At a charge of +4, it has 5 O at 1.67 to 1.97 Å, where Zr had 8 O at 2.07 to 2.40 Å (of which 3 O are now 2.69 to 2.95 Å away), and lies 0.8 Å off the site, and one O atom has moved 1.2 Å towards the defect's site, and two O have formed a bond of 1.46 Å.", "At a charge of +2 it or the atoms near it can rearrange, but the best such structure that was found misses being stable by 0.31 eV where it comes nearest: it has 6 O at 1.69 to 2.54 Å, where Zr had 8 O at 2.07 to 2.40 Å (of which 2 O are now 2.90 to 3.04 Å away), and lies 0.6 Å off the site, and one O atom has moved 1.1 Å towards the defect's site, and two O have formed a bond of 1.50 Å.", "The following capture's numbers are only for information, and aren't settled, since the energy of one of its two charges isn't. At a charge of +3 the defect can capture an electron from the conduction-band bottom, which frees 4.03 eV. The atoms then move, by 3.8 amu^½ Å in mass-weighted distance, and give 1.43 eV to phonons, so the emission peaks at 2.61 eV. Of that relaxation, 0.30 eV is the correction for the cell's size, mostly for the ions' polarisation beyond it. The motion and its forces are only those within the cell. By the forces that set off that motion, the phonons' mean energy is 81 meV, and so the Huang–Rhys factor is 18. That makes the band 0.80 eV wide at half its height in the cold, and 0.84 eV at 300 K. The two states' parabolas cross 1.2 eV up, which is the classical barrier to capture without light. Any error in HSE06's gap passes into these energies. This capture is at the level (+3/+2), 1.67 eV above the valence-band top and 4.03 eV below the conduction-band bottom. That isn't among the levels above, since the state at a charge of +2 misses being stable by 0.31 eV where it comes nearest. In that state, it has 6 O at 1.69 to 2.54 Å, where Zr had 8 O at 2.07 to 2.40 Å (of which 2 O are now 2.90 to 3.04 Å away), and lies 0.6 Å off the site, and one O atom has moved 1.1 Å towards the defect's site, and two O have formed a bond of 1.50 Å.", "At a charge of +4 the search's last stage found a form 0.7 eV lower in PBEsol. It isn't counted, since it moved atoms too far out for this cell, may have distorted the crystal as a whole, or didn't settle in r²SCAN, so such a state isn't ruled out, and the energy and levels at that charge may be off by as much. That near the conduction-band bottom, and at so high a charge, (0/−2) may not lie in the gap at all, given the error of the correction for the cell's size.", "The closed shell at a charge of +2 came out unstable beside a stable open one, from whose structure it may not have been started. So a lower form or spin of it may have been missed, and its energy and levels aren't settled. At a charge of +4 a lower form was found that couldn't be counted, so its energy and levels aren't settled. A form at a charge of +4, which couldn't be counted, may leave +3 unstable, so the energy and levels at +3 aren't settled.", "These numbers aren't settled, and are only for information. The charges that came out stable are +4, +3, 0 and −2. With the Fermi level at the valence-band top, the formation energy came out at −3.68 eV at a charge of +4, −2.72 eV at +3 and −1.04 eV at +2. Counted from the valence-band top, the runs put the level (+4/+3) at 0.96 eV and the level (+3/0) at 1.37 eV.", "With the Fermi level at the valence-band top, the formation energy is 0.57 eV at a charge of +1. By these runs that charge is never stable.", "O₂ is taken as no richer than at 1000 K and 1 bar, and all else is at 0 K.", "The level (0/−2) lies inside r²SCAN's own conduction band, and would leave the gap if it moved with that edge to HSE06's. By this method, the last two electrons at a charge of −2 leave the spin as it was, and this Si's bonds about as long. So they may be a pair that the perfect crystal would trap too, which wasn't calculated, and that charge may not be the defect's own. HSE06 often makes so wide a gap too narrow, by a few tenths of an eV or, in the widest, by over 2 eV, so levels may lie further from one edge or both than is given, and one just inside the true gap may be missed. The edges' error also passes into the formation energies of charged states, and of those with a shallow or localised carrier.", "At a charge of +4 or +3, some of the holes are in a bond between the host's own O atoms. In r²SCAN the lowest such bond that we found in the perfect crystal, calculated likewise, has its own level (+2/0) 1.22 eV above the valence-band top. The perfect crystal wasn't tried with several such bonds, which may attract each other, so a level at which a second one forms may still be the host's.", "The chemical potentials rest on energies at 0 K in r²SCAN, by our DFT code, of the elements, the host and any competing phases, each relaxed within its symmetry and searched for lower magnetic states in small cells. Those phases were picked from lists of known and predicted crystals by earlier calculations and learned potentials' estimates, so one may have been missed. Unmeasured cells that seem to be only the host with a little of the guest weren't counted.", "The formation energy depends only on the difference between the two chemical potentials, and other pairs may give the same.", "Between the charges +4 and +3 this Si's Bader charge changes by only 0.01 e, so the carriers that make that difference probably lie mostly on the host's atoms.", "Between the charges +3 and 0 this Si's Bader charge changes by only 0.03 e, so the carriers that make that difference probably lie mostly on the host's atoms.", "Between the charges 0 and −2 this Si's Bader charge changes by only 0.01 e, so the carriers that make that difference probably lie mostly on the host's atoms."], "on HSE06": ["Our DFT code then relaxed the perfect cell and eight of the defect's structures in HSE06, on the same lattice. The perfect cell's atoms moved by up to 0.02 Å, which gained 0.02 eV, and the defect's structures were given the same moves beforehand. The valence-band top and the gap of 5.71 eV are HSE06's by our DFT code for the crystal's own cell, whose atoms were relaxed likewise, but on a k-mesh and with its symmetry kept. That hardly changed the gap.", "The study in r²SCAN has these doubts. The closed shell at a charge of +2 came out unstable beside a stable open one, from whose structure it may not have been started. So a lower form or spin of it may have been missed, and its energy and levels aren't settled. At a charge of +4 a lower form was found that couldn't be counted, so its energy and levels aren't settled. A form at a charge of +4, which couldn't be counted, may leave +3 unstable, so the energy and levels at +3 aren't settled. The hybrid started only from its structures, so a level beside a charge of +4, +3 and +2 isn't settled here either.", "At each structure's end our DFT code searched for a lower electronic state, with the net spin free. The atoms were held in that search, so it can miss a state that is lower only once they have moved. For the states that count it found none more than 0.03 eV lower.", "As the Fermi level rises through the gap, the defect's charge seems to go from +4 to +3, then 0, then −2. (+4/+3) isn't settled, and came out 1.27 eV above the valence-band top and 4.44 eV below the conduction-band bottom. (+3/0) isn't settled, and came out 1.48 eV above the valence-band top and 4.22 eV below the conduction-band bottom. It takes more than one electron at once (negative U), and there the charge +2 lies 0.22 eV higher and +1 lies 0.89 eV higher. (0/−2) lies 5.52 eV above the valence-band top and 0.19 eV below the conduction-band bottom. It takes more than one electron at once (negative U), and there the charge −1 lies 0.53 eV higher.", "Counting from the valence-band top, the study from r²SCAN's energies, in the same gap, has (+4/+3) at 0.96 eV; (+3/0) at 1.37 eV; (0/−2) at 5.54 eV. Not all of that study's levels are settled.", "At a charge of 0, it has 4 O at 1.68 Å, where Zr had 8 O at 2.07 to 2.41 Å (of which 4 O are now 2.77 Å away). At a charge of −2, it has 4 O at 1.63 to 1.69 Å, where Zr had 8 O at 2.07 to 2.41 Å (of which 4 O are now 2.88 to 3.24 Å away), and lies 0.7 Å off the site. At a charge of +3, with one unpaired electron and 89% of the atoms' spin on two O, it has 5 O at 1.66 to 1.93 Å, where Zr had 8 O at 2.07 to 2.41 Å (of which 3 O are now 2.62 to 3.09 Å away), and lies 0.8 Å off the site, and one O atom has moved 1.1 Å towards the defect's site, and two O have formed a bond of 1.30 Å. At a charge of +4, it has 5 O at 1.66 to 1.99 Å, where Zr had 8 O at 2.07 to 2.41 Å (of which 3 O are now 2.70 to 2.99 Å away), and lies 0.9 Å off the site, and one O atom has moved 1.2 Å towards the defect's site, and two O have formed a bond of 1.40 Å.", "At a charge of +2 it can rearrange, but the best such structure that was found misses being stable by 0.22 eV where it comes nearest: it has 6 O at 1.68 to 2.54 Å, where Zr had 8 O at 2.07 to 2.41 Å (of which 2 O are now 2.95 to 3.09 Å away), and lies 0.6 Å off the site, and one O atom has moved 1.2 Å towards the defect's site, and two O have formed a bond of 1.46 Å.", "The defect's own relaxation in HSE06 gained 0.19 eV at +4, 0.15 eV at +3, 0.07 eV at +2, 0.02 eV at +1, 0.01 eV at 0, 0.04 eV at −1 and 0.05 eV at −2.", "The following capture's numbers are only for information, and aren't settled, since one of its two states isn't counted as stable. At a charge of +3 the defect can capture an electron from the conduction-band bottom, which frees 4.00 eV. The atoms then move, by 4.0 amu^½ Å in mass-weighted distance, and give 1.69 eV to phonons, so the emission peaks at 2.32 eV. Of that relaxation, 0.38 eV is the correction for the cell's size, mostly for the ions' polarisation beyond it. The motion and its forces are only those within the cell. By the forces that set off that motion, the phonons' mean energy is 96 meV, and so the Huang–Rhys factor is 18. That makes the band 0.95 eV wide at half its height in the cold, and 0.97 eV at 300 K. The two states' parabolas cross 0.80 eV up, which is the classical barrier to capture without light. Any error in HSE06's gap passes into these energies. This capture is at the level (+3/+2), 1.70 eV above the valence-band top and 4.00 eV below the conduction-band bottom. That isn't among the levels above, since the state at a charge of +2 misses being stable by 0.22 eV where it comes nearest. In that state, it has 6 O at 1.68 to 2.54 Å, where Zr had 8 O at 2.07 to 2.41 Å (of which 2 O are now 2.95 to 3.09 Å away), and lies 0.6 Å off the site, and one O atom has moved 1.2 Å towards the defect's site, and two O have formed a bond of 1.46 Å.", "At a charge of +4 the search's last stage found a form 0.7 eV lower in PBEsol. It isn't counted, since it moved atoms too far out for this cell, may have distorted the crystal as a whole, or didn't settle in r²SCAN, so such a state isn't ruled out, and the energy and levels at that charge may be off by as much. That near the conduction-band bottom, and at so high a charge, (0/−2) may not lie in the gap at all, given the error of the correction for the cell's size.", "In the study in r²SCAN, the last two electrons at a charge of −2 leave the spin as it was, and this Si's bonds about as long. So they may be a pair that the perfect crystal would trap too, which wasn't calculated, and that charge may not be the defect's own. HSE06 often makes so wide a gap too narrow, by a few tenths of an eV or, in the widest, by over 2 eV, so levels may lie further from one edge or both than is given, and one just inside the true gap may be missed.", "The search can miss holes that are trapped on separate anions, and the hybrid was given a further start for them only where its notes say so, on one choice of atoms. So a state with several holes may lie lower than any here, by some tenths of an eV or more, which would move or add levels on the valence band's side.", "At a charge of +4 or +3, some of the holes are in a bond between the host's own O atoms. In HSE06 the lowest such bond that we found in the perfect crystal, calculated likewise, has its own level (+2/0) 1.36 eV above the valence-band top. The perfect crystal wasn't tried with several such bonds, which may attract each other, so a level at which a second one forms may still be the host's."], "on DD-RSH-CAM": ["Our DFT code then relaxed the perfect cell and eight of the defect's structures in DD-RSH-CAM, on the same lattice. The perfect cell's atoms moved by up to 0.03 Å, which gained 0.08 eV, and the defect's structures were given the same moves beforehand. The valence-band top and the gap of 6.64 eV are DD-RSH-CAM's by our DFT code for the crystal's own cell, whose atoms were relaxed likewise, but on a k-mesh and with its symmetry kept. That widened the gap by 0.03 eV. DD-RSH-CAM's share of exact exchange falls from 100% at short range to 20% at long range, which is the inverse of the crystal's electronic permittivity, and is half way between at 0.3 Å. Where a band edge is made of d levels whose shell isn't full, DD-RSH-CAM's gap can be far too wide: by 1 to 3 eV in the monoxides from MnO to NiO (Liu et al., 2020, J. Phys.: Condens. Matter 32, 015502). In our tests it is 0.7 eV too wide in TiO₂, whose shell is empty, and in LiCoO₂, whose cobalt has no moment, it is 6.5 eV where HSE06 gives 4.2.", "The study in r²SCAN has these doubts. The closed shell at a charge of +2 came out unstable beside a stable open one, from whose structure it may not have been started. So a lower form or spin of it may have been missed, and its energy and levels aren't settled. At a charge of +4 a lower form was found that couldn't be counted, so its energy and levels aren't settled. A form at a charge of +4, which couldn't be counted, may leave +3 unstable, so the energy and levels at +3 aren't settled. The hybrid started only from its structures, so a level beside a charge of +4, +3 and +2 isn't settled here either.", "At each structure's end our DFT code searched for a lower electronic state, with the net spin free. The atoms were held in that search, so it can miss a state that is lower only once they have moved. For the states that count it found none more than 0.03 eV lower.", "As the Fermi level rises through the gap, the defect's charge seems to go from +4 to +3, then 0, then −2. (+4/+3) isn't settled, and came out 1.77 eV above the valence-band top and 4.87 eV below the conduction-band bottom. (+3/0) isn't settled, and came out 2.16 eV above the valence-band top and 4.48 eV below the conduction-band bottom. It takes more than one electron at once (negative U), and there the charge +2 lies 0.27 eV higher and +1 lies 0.86 eV higher. (0/−2) lies 6.10 eV above the valence-band top and 0.54 eV below the conduction-band bottom. It takes more than one electron at once (negative U), and there the charge −1 lies 0.45 eV higher.", "Counting from the valence-band top, the study from r²SCAN's energies, in HSE06's gap of 5.7 eV, has (+4/+3) at 0.96 eV; (+3/0) at 1.37 eV; (0/−2) at 5.54 eV. That puts (+4/+3) 4.75 eV, (+3/0) 4.34 eV and (0/−2) 0.17 eV below HSE06's conduction-band bottom. Not all of that study's levels are settled.", "At a charge of 0, it has 4 O at 1.67 Å, where Zr had 8 O at 2.06 to 2.42 Å (of which 4 O are now 2.79 Å away). At a charge of −2, it has 4 O at 1.62 to 1.67 Å, where Zr had 8 O at 2.06 to 2.42 Å (of which 4 O are now 2.97 to 3.27 Å away), and lies 0.8 Å off the site. At a charge of +3, with one unpaired electron and 92% of the atoms' spin on two O, it has 5 O at 1.65 to 1.93 Å, where Zr had 8 O at 2.06 to 2.42 Å (of which 3 O are now 2.64 to 3.11 Å away), and lies 0.8 Å off the site, and one O atom has moved 1.1 Å towards the defect's site, and two O have formed a bond of 1.28 Å. At a charge of +4, it has 5 O at 1.65 to 1.99 Å, where Zr had 8 O at 2.06 to 2.42 Å (of which 3 O are now 2.71 to 3.01 Å away), and lies 0.9 Å off the site, and one O atom has moved 1.3 Å towards the defect's site, and two O have formed a bond of 1.39 Å.", "The defect's own relaxation in DD-RSH-CAM gained 0.42 eV at +4, 0.33 eV at +3, 0.15 eV at +2, 0.06 eV at +1, 0.02 eV at 0, 0.12 eV at −1 and 0.15 eV at −2.", "The following capture's numbers are only for information, and aren't settled, since one of its two states isn't counted as stable. At a charge of +3 the defect can capture an electron from the conduction-band bottom, which frees 4.21 eV. The atoms then move, by 4.0 amu^½ Å in mass-weighted distance, and give 1.84 eV to phonons, so the emission peaks at 2.37 eV. Of that relaxation, 0.38 eV is the correction for the cell's size, mostly for the ions' polarisation beyond it. The motion and its forces are only those within the cell. By the forces that set off that motion, the phonons' mean energy is 98 meV, and so the Huang–Rhys factor is 19. That makes the band 1.00 eV wide at half its height in the cold, and 1.02 eV at 300 K. The two states' parabolas cross 0.76 eV up, which is the classical barrier to capture without light. Any error in DD-RSH-CAM's gap passes into these energies. This capture is at the level (+3/+2), 2.43 eV above the valence-band top and 4.21 eV below the conduction-band bottom. That isn't among the levels above, since the state at a charge of +2 misses being stable by 0.27 eV where it comes nearest. In that state, it has 6 O at 1.67 to 2.54 Å, where Zr had 8 O at 2.06 to 2.42 Å (of which 2 O are now 2.97 to 3.11 Å away), and lies 0.6 Å off the site, and one O atom has moved 1.2 Å towards the defect's site, and two O have formed a bond of 1.44 Å.", "At a charge of +4 the search's last stage found a form 0.7 eV lower in PBEsol. It isn't counted, since it moved atoms too far out for this cell, may have distorted the crystal as a whole, or didn't settle in r²SCAN, so such a state isn't ruled out, and the energy and levels at that charge may be off by as much.", "In the study in r²SCAN, the last two electrons at a charge of −2 leave the spin as it was, and this Si's bonds about as long. So they may be a pair that the perfect crystal would trap too, which wasn't calculated, and that charge may not be the defect's own.", "The search can miss holes that are trapped on separate anions, and the hybrid was given a further start for them only where its notes say so, on one choice of atoms. So a state with several holes may lie lower than any here, by some tenths of an eV or more, which would move or add levels on the valence band's side.", "At a charge of +4 or +3, some of the holes are in a bond between the host's own O atoms. In DD-RSH-CAM the lowest such bond that we found in the perfect crystal, calculated likewise, has its own level (+2/0) 1.98 eV above the valence-band top. The perfect crystal wasn't tried with several such bonds, which may attract each other, so a level at which a second one forms may still be the host's."]}, "run_times": ["HSE06 single point, with a search for lower states, in our DFT code, 2 runs (60 atoms): 108 to 186 s each on 8 vCPUs (AMD EPYC, Intel Xeon).", "HSE06 relaxation, with a search for lower states, in our DFT code, 9 runs (60 atoms): 112 to 2,388 s each on 8 vCPUs (AMD EPYC, Intel Xeon).", "HSE06 band edges of the host in our DFT code (6 atoms): 7 s on 16 vCPUs (AMD EPYC).", "HSE06 relaxation of the host's own cell in our DFT code (6 atoms): 18 s on 8 vCPUs (AMD EPYC).", "HSE06 band edges of the host in our DFT code (6 atoms): 16 s on 8 vCPUs (AMD EPYC).", "DD-RSH-CAM single point, with a search for lower states, in our DFT code, 2 runs (60 atoms): 183 to 276 s each on 8 vCPUs (AMD EPYC).", "DD-RSH-CAM relaxation, with a search for lower states, in our DFT code, 9 runs (60 atoms): 160 to 4,463 s each on 8 vCPUs (AMD EPYC, Intel Xeon).", "DD-RSH-CAM band edges of the host in our DFT code (6 atoms): 8 s on 16 vCPUs (AMD EPYC).", "DD-RSH-CAM relaxation of the host's own cell in our DFT code (6 atoms): 31 s on 8 vCPUs (Intel Xeon).", "DD-RSH-CAM band edges of the host in our DFT code (6 atoms): 13 s on 8 vCPUs (AMD EPYC).", "HSE06 single point of a reference in our DFT code, 2 runs (2 atoms): 11 to 41 s each on 8 vCPUs (AMD EPYC).", "r²SCAN single point, with a search for lower states, in our DFT code, 5 runs (60 atoms): 42 to 78 s each on 8 vCPUs (AMD EPYC, Intel Xeon).", "r²SCAN single point of a reference in our DFT code, 2 runs (2 atoms): 3 to 8 s each on 8 vCPUs (AMD EPYC).", "G₀W₀ of the host in our DFT code (6 atoms): 6 s on 16 vCPUs (AMD EPYC).", "G₀W₀ of a doped supercell in our DFT code (60 atoms): 32 s on 16 vCPUs (AMD EPYC)."]}